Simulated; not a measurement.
{"formula": "CaScRh", "space_group": "P4/nmm", "property": "plasma frequency and Fermi velocity", "method": {"name": "r²SCAN", "program": "The DFT code and BoltzTraP2 26.3.1", "known_error": "In our tests on 28 metals, its plasma frequencies missed the measured ones by 13% in the median and were mostly too high, most of all in the magnets Fe and FeSn, at 1.7 and 2.6 times the measured."}, "notes": ["BoltzTraP2 interpolated the bands from 354 irreducible k-points. The sums over the Fermi surface are at 300 K, without spin–orbit coupling. The plasma frequency is Drude's, unscreened. All electrons are taken to have one mean free path λ, which isn't calculated. Correlations that make electrons heavier are left out."], "structure": {"origin_choice": 2, "cell": {"a": 4.387, "c": 7.37}, "sites": [["Ca", "2c", 0.25, 0.25, 0.3627], ["Sc", "2a", 0.75, 0.25, 0], ["Rh", "2c", 0.25, 0.25, 0.7926]], "relaxed_in": "r²SCAN", "starting_structure": "a calculated one from the Alexandria database"}, "values": {"plasma_frequency_eV": 2.66, "rms_fermi_velocity_1e5_m_per_s": 3.81, "resistivity_times_mean_free_path_1e-16_ohm_m2": 28.2, "lowest_plasma_frequency_eV": 2.47, "highest_plasma_frequency_eV": 2.75, "resistivity_times_mean_free_path_along_best_axis_1e-16_ohm_m2": 28.0, "resistivity_times_mean_free_path_along_worst_axis_1e-16_ohm_m2": 28.5}, "ground_state": {"method": "r²SCAN", "program": "dft", "energy_above_hull_meV_per_atom": 115, "magnetic_order": "none"}, "notes_on_the_results": {"notes": ["The plasma frequency is 2.75 eV in the ab plane and 2.47 along c, with a root mean square of 2.66. On their own k-mesh, these sums have 0.44 states per eV and atom at the Fermi level.", "The resistivity times λ is 28.0 × 10⁻¹⁶ Ω m² in the ab plane and 28.5 along c, with a harmonic mean of 28.2."]}, "run_times": {"this_property": ["r²SCAN single point with band energies, 2 runs (6 atoms, 300 k-points): 7 s (bands at 65 k-points) and 12 s (bands at 147 k-points) on 4 vCPUs (AMD EPYC).", "r²SCAN single point with band energies, 3 runs (6 atoms, 300 k-points): from 8 s to 10 s (both of those: bands at 320 k-points) on 16 vCPUs (AMD EPYC), summing to 27 s.", "BoltzTraP2, band interpolation and Boltzmann transport, 3 runs (6 atoms, 5 bands): from 4 s (65 irreducible k-points) to 6 s (354 irreducible k-points) on 4 vCPUs (AMD EPYC), summing to 14 s.", "Together these used 9.4 vCPU-minutes."]}}